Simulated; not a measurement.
{"formula": "Ag2VO2(PO4)", "space_group": "C2/m", "property": "electronic permittivity and Born charges", "method": {"name": "HSE06 perturbation theory, with the ions held, on the structure from r²SCAN", "program": "dft", "known_error": "In our tests of HSE06 on 19 crystals without moments, the electronic permittivity was typically 2% from the measured one, and at worst 35% too low."}, "notes": ["The indices and the reflectance, at normal incidence, hold well below the gap and above the vibrations, and the polarisability is by Clausius and Mossotti's relation. A single permittivity is a mean over directions, and the single index and the reflectance follow from the mean electronic permittivity. The principal indices are listed lowest first, and the birefringence is their spread.", "Tensors have x along a and y in the plane of a and b, and a Born tensor is that of the atom at its site's listed position, with a row for each direction of the field. An element's sites are numbered in the structure's order.", "The structure's stability wasn't tested in HSE06.", "The remaining notes are on the crystal's structure and ground state.", "r²SCAN puts Cu's and Ag's filled d levels too high, so such a compound's gap is typically 0.8 to 1.5 eV too narrow, and can close."], "values": {"electronic_permittivity": 4.06, "refractive_index": 2.01, "principal_refractive_indices": [1.938, 2.009, 2.094], "birefringence": 0.156, "reflectance_below_the_gap": 0.113, "electronic_polarisability_Å3_per_formula_unit": 14.7, "electronic_permittivity_tensor": [[4.39, 0, 0], [0, 4.04, 0], [0, 0, 3.76]], "born_charges_e": [{"site": "Ag", "mean": 1.36, "tensor": [[1.22, -0.08, 0.08], [0.1, 1.27, 0.28], [0.08, 0.27, 1.57]]}, {"site": "V", "mean": 4.68, "tensor": [[5.79, 0, 0.21], [0, 5.09, 0], [0.3, 0, 3.17]]}, {"site": "P", "mean": 4.26, "tensor": [[4.46, 0, 0.23], [0, 5.06, 0], [-0.83, 0, 3.26]]}, {"site": "O1", "mean": -1.82, "tensor": [[-1.52, 0, 0.43], [0, -1.6, 0], [0.64, 0, -2.33]]}, {"site": "O2", "mean": -2.09, "tensor": [[-3.28, 0, 0.19], [0, -1.43, 0], [0.61, 0, -1.55]]}, {"site": "O3", "mean": -1.6, "tensor": [[-2.14, 0, -1.42], [0, -0.94, 0], [-0.91, 0, -1.72]]}, {"site": "O4", "mean": -1.89, "tensor": [[-3.43, 0, 0.58], [0, -1.05, 0], [0.1, 0, -1.19]]}, {"site": "O5", "mean": -2.13, "tensor": [[-1.16, 0.75, -0.19], [0.48, -3.84, 0.49], [-0.03, 0.23, -1.39]]}]}, "structure": {"cell": {"a": 12.331, "b": 6.251, "c": 6.332, "beta": 90.43}, "sites": [["Ag", "8j", 0.1184, 0.2443, 0.1167], ["V", "4i", 0.3838, 0, 0.4111], ["P", "4i", 0.1523, 0, 0.6488], ["O", "4i", 0.0945, 0, 0.8614], ["O", "4i", 0.2769, 0, 0.678], ["O", "4i", 0.2979, 0, 0.2153], ["O", "4i", 0.4934, 0, 0.7062], ["O", "8j", 0.1186, 0.1983, 0.519]], "relaxed_in": "r²SCAN", "starting_structure": "a measured one from the Crystallography Open Database"}, "ground_state": {"method": "r²SCAN", "program": "dft", "energy_above_hull_meV_per_atom": 0, "magnetic_order": "none"}, "run_times": {"this_property": ["HSE06 single point (20 atoms, 3×3×3 k-mesh): 25 s on 16 vCPUs (AMD EPYC).", "HSE06 DFPT permittivity and Born charges with their ground state (20 atoms, 3×3×3 k-mesh): 9.3 min on 16 vCPUs (AMD EPYC).", "Together these used 2.6 vCPU-hours."]}}